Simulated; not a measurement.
{"formula": "SrCa2PN", "space_group": "P4/mmm", "property": "effective masses", "method": {"name": "r²SCAN without spin–orbit coupling or phonons, as the bare bands' conductivity masses, averaged over each edge's carriers at 300 K", "program": "The DFT code and BoltzTraP2 26.3.1", "known_error": "In our tests against HSE06 with spin–orbit coupling, r²SCAN's mean masses were 8% off for the electrons of 12 semiconductors and 13% off for the holes of nine, which were mostly too light."}, "notes": ["A carrier's mass is the harmonic mean over directions.", "The distance to the next band is the least at one k-point, among the states within 0.1 eV of the edge."], "structure": {"cell": {"a": 4.726, "c": 5.028}, "sites": [["Sr", "1a", 0, 0, 0], ["Ca", "2e", 0, 0.5, 0.5], ["P", "1c", 0.5, 0.5, 0], ["N", "1b", 0, 0, 0.5]], "relaxed_in": "r²SCAN", "starting_structure": "a calculated one from the Alexandria database"}, "values": {"electron_mass_mₑ": 0.29, "electron_masses_by_direction_mₑ": {"in the ab plane": 0.74, "along c": 0.13}, "electron_density_of_states_mass_mₑ": 0.39, "effective_density_of_conduction_states_at_300_K_per_cm3": 6.2e+18, "conduction_bottom_at": "Γ", "distance_to_the_next_conduction_band_eV": 0.14, "hole_mass_mₑ": 0.36, "hole_masses_by_direction_mₑ": {"in the ab plane": 0.67, "along c": 0.18}, "hole_density_of_states_mass_mₑ": 0.39, "effective_density_of_valence_states_at_300_K_per_cm3": 6.2e+18, "valence_top_at": "Γ", "distance_to_the_next_valence_band_eV": 0.16}, "ground_state": {"method": "r²SCAN", "program": "dft", "energy_above_hull_meV_per_atom": 57, "magnetic_order": "none"}, "notes_on_the_results": {"notes": ["The remaining notes are on the crystal's structure and ground state.", "At its size, the gap in r²SCAN is typically 20 to 40% too narrow, by our tests, and can be under half the real one."]}, "run_times": {"this_property": ["r²SCAN single point with band energies, 6 runs (5 atoms, 192 k-points): from 9 s (bands at 124 k-points) to 13 s (bands at 320 k-points) on 4 vCPUs (AMD EPYC), summing to 65 s.", "BoltzTraP2, band interpolation and Boltzmann transport (5 atoms, 5 bands, 296 irreducible k-points): 22 s on 4 vCPUs (AMD EPYC).", "Together these used 5.8 vCPU-minutes."]}}